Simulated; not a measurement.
{"formula": "C10H12N2O10Zn2", "space_group": "P2_1/c", "property": "band gap under pressure", "method": {"name": "r²SCAN+rVV10, from cells of slightly less and more volume with the shape and atoms relaxed, at 0 K", "program": "dft", "known_error": "In our tests of r²SCAN on nine mostly stiff crystals without moments, the gap's dE/d ln V was on average 1.0 eV from the measured one and its dE/dP 7 meV per GPa, though a soft crystal's error per GPa can be many times that."}, "notes": ["The remaining notes are on the crystal's structure and ground state.", "The gap in r²SCAN+rVV10 is typically 20 to 30% too narrow, by our tests."], "caution": "Some of these results are doubtful; see the notes after them.", "values": {"gap_slope_with_pressure_meV_per_GPa": null, "gap_slope_with_log_volume_eV": null, "least_direct_gap_slope_with_log_volume_eV": null, "hydrostatic_bulk_modulus_GPa": null}, "structure": {"cell": {"a": 6.764, "b": 13.719, "c": 9.846, "beta": 131.08}, "sites": [["N", "4e", 0.1075, 0.0682, 0.4594], ["H", "4e", 0.0219, 0.5336, 0.6025], ["H", "4e", 0.2202, 0.0859, 0.8986], ["H", "4e", 0.2699, 0.6215, 0.2316], ["H", "4e", 0.4636, 0.4982, 0.1583], ["H", "4e", 0.3355, 0.7071, 0.4845], ["H", "4e", 0.4515, 0.2109, 0.7994], ["Zn", "4e", 0.284, 0.1852, 0.4129], ["C", "4e", 0.0659, 0.1014, 0.9034], ["C", "4e", 0.1489, 0.5668, 0.1281], ["C", "4e", 0.1381, 0.6616, 0.7633], ["C", "4e", 0.1992, 0.1552, 0.0788], ["C", "4e", 0.2565, 0.4988, 0.088], ["O", "4e", 0.078, 0.7463, 0.7774], ["O", "4e", 0.2001, 0.1159, 0.1946], ["O", "4e", 0.3101, 0.2357, 0.1032], ["O", "4e", 0.3575, 0.6225, 0.8819], ["O", "4e", 0.4819, 0.1921, 0.9084]], "relaxed_in": "r²SCAN+rVV10", "starting_structure": "a measured one from the Crystallography Open Database"}, "ground_state": {"method": "r²SCAN+rVV10", "program": "dft", "energy_above_hull_meV_per_atom": 145, "band_gap_eV": 2.99, "magnetic_order": "none"}, "notes_on_the_results": {"notes": ["Under pressure the structure rearranges, with atoms moving by up to 0.32 Å, so the numbers that follow may be far off, and don't count as results. With 2% less and more volume (steps of 0.02 in ln V), and the shape and atoms relaxed, the pressure changes by +0.05 and −0.17 GPa, which is a bulk modulus of 5.4 GPa. Each 1% of volume changes a by 0.77%, b by 0.46% and c by 0.22%, and the angles too. The r²SCAN+rVV10 gap changes by −6 meV when squeezed and by −3 meV when stretched. Those make no single slope. The squeezed side alone gives a dE/d ln V of 0.30 eV and the stretched side −0.17, and neither counts as a result. The least direct gap changes by −21 meV when squeezed and by −2 meV when stretched. Those make no single slope. The squeezed side alone gives a dE/d ln V of 1.07 eV and the stretched side −0.12, and neither counts as a result.", "Its elastic constants didn't settle whether the structure is mechanically stable, and these results are for it with its symmetry kept.", "The remaining notes are on the crystal's structure and ground state.", "Its volume ends 6% smaller than in the measured structure from which it began."]}, "run_times": {"this_property": ["r²SCAN+rVV10 relaxation in a fixed cell, 9 runs (72 atoms, 60 k-points): from 51 s (1 step) to 2.7 min (9 steps) on 16 vCPUs, summing to 18 min.", "r²SCAN+rVV10 single point with band energies, 3 runs (72 atoms, 18 k-points, bands at 41 k-points): 28 to 53 s each on 16 vCPUs (Intel Xeon), summing to 2.2 min.", "Together these used 5.3 vCPU-hours."]}}